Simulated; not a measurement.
{"formula": "TiRh2Zn", "space_group": "P4/mmm", "property": "plasma frequency and Fermi velocity", "method": {"name": "r²SCAN", "program": "The DFT code and BoltzTraP2 26.3.1", "known_error": "In our tests on 28 metals, its plasma frequencies missed the measured ones by 13% in the median and were mostly too high, most of all in the magnets Fe and FeSn, at 1.7 and 2.6 times the measured."}, "notes": ["BoltzTraP2 interpolated the bands from 315 irreducible k-points. The sums over the Fermi surface are at 300 K, without spin–orbit coupling. The plasma frequency is Drude's, unscreened. All electrons are taken to have one mean free path λ, which isn't calculated. Correlations that make electrons heavier are left out."], "structure": {"cell": {"a": 4.14, "c": 3.22}, "sites": [["Ti", "1a", 0, 0, 0], ["Rh", "2e", 0, 0.5, 0.5], ["Zn", "1c", 0.5, 0.5, 0]], "relaxed_in": "r²SCAN", "starting_structure": "a calculated one from the Open Quantum Materials Database"}, "values": {"plasma_frequency_eV": 2.55, "rms_fermi_velocity_1e5_m_per_s": 5.34, "resistivity_times_mean_free_path_1e-16_ohm_m2": 42.3, "lowest_plasma_frequency_eV": 2.33, "highest_plasma_frequency_eV": 2.95, "resistivity_times_mean_free_path_along_best_axis_1e-16_ohm_m2": 32.3, "resistivity_times_mean_free_path_along_worst_axis_1e-16_ohm_m2": 50.0}, "ground_state": {"method": "r²SCAN", "program": "dft", "energy_above_hull_meV_per_atom": 51, "magnetic_order": "none"}, "notes_on_the_results": {"notes": ["The plasma frequency is 2.33 eV in the ab plane and 2.95 along c, with a root mean square of 2.55. On their own k-mesh, these sums have 0.12 states per eV and atom at the Fermi level.", "The resistivity times λ is 50.0 × 10⁻¹⁶ Ω m² in the ab plane and 32.3 along c, with a harmonic mean of 42.3.", "The remaining notes are on the crystal's structure and ground state.", "The crystal lies 51 meV per atom above another structure of this formula, one from the Materials Project in space group Fm-3m."]}, "run_times": {"this_property": ["r²SCAN single point with band energies, 3 runs (4 atoms, 768 k-points): from 9 s (bands at 135 k-points) to 19 s (bands at 320 k-points) on 4 vCPUs, summing to 39 s.", "BoltzTraP2, band interpolation and Boltzmann transport, 2 runs (4 atoms, 5 bands): 9 s (135 irreducible k-points) and 9 s (315 irreducible k-points) on 4 vCPUs (Intel Xeon).", "Together these used 3.8 vCPU-minutes."]}}